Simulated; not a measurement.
{"formula": "Mg8In2Ga", "space_group": "Immm", "property": "plasma frequency and Fermi velocity", "method": {"name": "r²SCAN", "program": "The DFT code and BoltzTraP2 26.3.1", "known_error": "In our tests on 28 metals, its plasma frequencies missed the measured ones by 13% in the median and were mostly too high, most of all in the magnets Fe and FeSn, at 1.7 and 2.6 times the measured."}, "notes": ["BoltzTraP2 interpolated the bands from 980 irreducible k-points. The sums over the Fermi surface are at 300 K, without spin–orbit coupling. The plasma frequency is Drude's, unscreened. All electrons are taken to have one mean free path λ, which isn't calculated. Correlations that make electrons heavier are left out."], "structure": {"cell": {"a": 4.978, "b": 6.584, "c": 14.812}, "sites": [["Mg", "4g", 0, 0.2484, 0], ["Mg", "4i", 0, 0, 0.1812], ["Mg", "8l", 0, 0.2415, 0.3584], ["In", "4j", 0.5, 0, 0.3218], ["Ga", "2b", 0, 0.5, 0.5]], "relaxed_in": "r²SCAN", "starting_structure": "a calculated one from the Alexandria database"}, "values": {"plasma_frequency_eV": 5.09, "rms_fermi_velocity_1e5_m_per_s": 8.59, "resistivity_times_mean_free_path_1e-16_ohm_m2": 17.1, "lowest_plasma_frequency_eV": 5.0, "highest_plasma_frequency_eV": 5.23, "resistivity_times_mean_free_path_along_best_axis_1e-16_ohm_m2": 16.7, "resistivity_times_mean_free_path_along_worst_axis_1e-16_ohm_m2": 17.6}, "ground_state": {"method": "r²SCAN", "program": "dft", "energy_above_hull_meV_per_atom": 31, "magnetic_order": "none"}, "notes_on_the_results": {"notes": ["The plasma frequency is 5.23 eV along a, 5.04 along c and 5.00 along b, with a root mean square of 5.09. On their own k-mesh, these sums have 0.30 states per eV and atom at the Fermi level.", "The resistivity times λ is 16.7 × 10⁻¹⁶ Ω m² along a, 17.0 along c and 17.6 along b, with a harmonic mean of 17.1."]}, "run_times": {"this_property": ["r²SCAN single point with band energies, 7 runs (11 atoms, 200 k-points): from 11 s (bands at 171 k-points) to 23 s (bands at 980 k-points) on 16 vCPUs, summing to 1.8 min.", "BoltzTraP2, band interpolation and Boltzmann transport, 4 runs (11 atoms, 7 bands): from 10 s (65 irreducible k-points) to 13 s (980 irreducible k-points) on 4 vCPUs (Intel Xeon), summing to 44 s.", "Together these used 31 vCPU-minutes."]}}